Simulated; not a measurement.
{"material": "amorphous Al₅₃P₂₆Na₂₁ oxide", "family": "silicate glasses and oxynitrides", "design": {"base": "Al", "second": "Na", "second_percent": 21, "third": "P", "third_percent": 26, "fourth": null, "fourth_percent": 0, "nitrogen": 0}, "nominal_atomic_percent": {"Al": 20.78, "Na": 8.24, "O": 60.78, "P": 10.2}, "method": "One cell of this glass, which learned potentials quenched from the melt and DFT then relaxed. One cell's values scatter about the glass's. Springs kept the hot anions from pairing. So fast a quench leaves more disorder than a real glass has, and the composition may really crystallise or unmix. VASP then calculated the cells in r²SCAN+rVV10 at one k-point, without spin. A cell counts as relaxed if no force is over 0.15 eV/Å. A learned potential proposes how the ions follow a strain or a field, and directions in which it slides are pinned. That can leave one cell's modulus a fifth too high. The moduli are Voigt's averages, an upper bound. Neighbours are counted within 1.32 times the cation's usual distance to its three nearest anions, and their means are over the cations. The mean bond length averages each kind of bond's median. The formation energy is from the elements' crystals and molecules, whose runs had their own cutoff and k-meshes, with no correction. The electrons' responses are plain r²SCAN's. The spectrum is of independent electrons on a finer mesh, with the empty bands raised by HSE06's shift. Tauc's line is fitted where α is 30,000 to 200,000 per cm, and no gap is given where it ends well below the cells' lowest transitions. The index is at 633 nm, from ε∞ in a finite field, with that spectrum's dispersion.", "check_against_measurements": {"summary": "Against measurements on dense films and bulk glasses of oxides and oxynitrides, this method's mean error, and its root-mean-square error in a change, were: density 1% low and 5% (45 cases); Young's modulus 18% low and 21% (29 cases); index 1% high and 3% (34 cases); dielectric constant κ 3% low and 37% (76 cases); Tauc gap 13% low and 23% (31 cases, and 1 with no value). Over amorphous materials of all sorts, they were 1% high and 2% for 50 bond lengths, and 1% high and 13% for 53 coordination numbers. No formation energy or thermal conductivity was compared.", "properties": {"density": {"bar": "met", "least_change_taken_as_resolved": "12%"}, "Young's modulus": {"bar": "missed, with an error in a change of 21% (23% among films), against a bar of 11% and 64% for predicting no change", "least_change_taken_as_resolved": "26%"}, "refractive index": {"bar": "missed, with an error in a change of 4.1% among films, against a bar of 3.5% and 19% for predicting no change", "least_change_taken_as_resolved": "7%"}, "dielectric constant κ": {"bar": "missed, with an error in a change of 37% (45% among films), against a bar of 15% and 90% for predicting no change", "least_change_taken_as_resolved": "45%"}, "Tauc gap": {"bar": "missed, with an error in a change of 23%, against a bar of 9% and 39% for predicting no change", "least_change_taken_as_resolved": "26%"}, "mean bond length": {"bar": "missed, with an error in a change of 2.7% among films, against a bar of 2% and 22% for predicting no change", "least_change_taken_as_resolved": "4%"}, "mean coordination number": {"bar": "missed, with an error in a change of 13% (15% among films), against a bar of 10% and 69% for predicting no change", "least_change_taken_as_resolved": "17%"}}}, "atoms_in_the_cell": {"Al": 20, "Na": 8, "O": 59, "P": 10}, "density_g_per_cm3": 2.662, "youngs_modulus_gpa": 68.117, "mean_coordination": 4.579, "mean_bond_length_angstrom": 1.906, "formation_energy_ev_per_atom": -2.871, "static_dielectric_constant": 6.841, "refractive_index": 1.535, "tauc_gap_ev": 6.299, "bulk_modulus_gpa": 43.241, "shear_modulus_gpa": 27.523, "electronic_dielectric_constant": 2.328, "hse06_gap_between_levels_at_gamma_ev": 6.071, "failures": [], "structure_from_the_learned_potential": {"cubic_cell_side_angstrom": 10.71, "positions_angstrom": {"Al": [[5.975, 2.762, 7.904], [10.33, 1.846, 8.901], [1.05, 2.954, 6.25], [1.396, 6.0, 6.018], [6.219, 4.127, 5.253], [1.83, 5.703, 0.502], [3.709, 4.82, 5.784], [3.763, 0.019, 4.325], [2.123, 9.28, 1.864], [4.99, 8.224, 3.162], [0.269, 2.856, 0.905], [5.012, 2.921, 3.187], [9.871, 6.188, 4.47], [5.549, 6.713, 7.433], [9.779, 4.668, 7.636], [3.604, 1.097, 7.423], [2.46, 0.273, 9.927], [7.484, 1.654, 5.051], [2.315, 6.723, 3.521], [3.908, 9.146, 6.389]], "Na": [[8.286, 7.75, 9.601], [3.31, 8.212, 9.392], [10.533, 9.745, 10.057], [5.578, 0.166, 10.261], [9.271, 9.048, 6.654], [7.874, 2.828, 0.854], [3.73, 3.527, 9.981], [7.535, 5.857, 2.195]], "O": [[2.144, 9.539, 6.659], [6.691, 1.297, 8.605], [6.373, 6.362, 8.973], [6.712, 7.517, 6.421], [7.346, 0.287, 3.768], [1.045, 0.956, 9.277], [0.635, 3.114, 4.535], [9.118, 0.649, 8.474], [1.999, 0.141, 4.562], [4.307, 0.22, 6.088], [1.419, 4.061, 0.449], [1.017, 6.618, 1.806], [7.658, 0.396, 6.435], [2.165, 9.551, 0.161], [8.109, 4.774, 8.157], [6.61, 7.878, 3.928], [7.398, 9.607, 8.493], [5.256, 6.676, 2.137], [5.675, 9.659, 2.28], [10.635, 10.66, 6.049], [0.472, 8.915, 2.402], [4.518, 3.797, 4.658], [9.401, 4.605, 3.851], [3.132, 5.359, 2.699], [7.766, 5.201, 10.692], [3.685, 5.695, 0.375], [1.584, 6.865, 7.517], [5.204, 4.213, 1.844], [3.065, 6.331, 5.163], [10.342, 5.429, 6.168], [3.041, 0.036, 2.414], [1.924, 1.396, 6.658], [6.688, 2.967, 3.889], [9.967, 2.801, 2.384], [4.252, 2.619, 7.846], [8.752, 7.375, 5.181], [10.379, 8.063, 8.565], [5.197, 5.153, 6.68], [9.81, 2.587, 10.374], [6.441, 1.184, 1.511], [3.449, 1.376, 0.314], [10.57, 5.569, 8.894], [9.816, 7.917, 0.545], [9.11, 2.238, 4.725], [2.139, 4.326, 6.423], [3.14, 8.067, 2.647], [4.273, 9.026, 4.624], [6.807, 2.89, 6.366], [4.358, 7.938, 7.513], [5.042, 1.021, 3.563], [0.827, 6.733, 4.466], [10.508, 3.037, 7.536], [6.139, 3.867, 9.3], [1.273, 1.465, 1.466], [3.328, 2.53, 2.55], [9.492, 6.983, 2.816], [1.566, 6.912, 9.938], [7.051, 5.612, 4.752], [3.676, 10.669, 8.739]], "P": [[1.388, 10.686, 5.961], [7.249, 7.117, 5.063], [4.348, 5.49, 1.772], [7.699, 0.28, 7.972], [9.943, 3.173, 3.873], [0.614, 6.899, 8.713], [6.24, 0.317, 2.729], [10.473, 7.639, 1.855], [2.768, 1.422, 1.709], [7.138, 5.05, 9.345]]}}, "structure_relaxed_by_dft": {"cubic_cell_side_angstrom": 10.724, "positions_angstrom": {"Al": [[5.986, 2.773, 7.911], [10.34, 1.852, 8.918], [1.049, 2.96, 6.27], [1.398, 6.005, 6.024], [6.227, 4.13, 5.257], [1.839, 5.71, 0.498], [3.716, 4.828, 5.806], [3.765, 0.024, 4.317], [2.131, 9.283, 1.858], [4.99, 8.23, 3.178], [0.267, 2.861, 0.907], [5.004, 2.925, 3.202], [9.886, 6.191, 4.475], [5.56, 6.729, 7.458], [9.784, 4.68, 7.651], [3.608, 1.11, 7.428], [2.461, 0.275, 9.934], [7.487, 1.652, 5.054], [2.32, 6.726, 3.528], [3.917, 9.173, 6.389]], "Na": [[8.301, 7.779, 9.599], [3.289, 8.25, 9.373], [10.541, 9.762, 10.089], [5.597, 0.161, 10.254], [9.301, 9.055, 6.661], [7.884, 2.828, 0.872], [3.75, 3.53, 10.002], [7.554, 5.861, 2.195]], "O": [[2.15, 9.559, 6.643], [6.697, 1.3, 8.599], [6.381, 6.367, 8.997], [6.763, 7.487, 6.462], [7.338, 0.286, 3.775], [1.039, 0.958, 9.294], [0.622, 3.107, 4.557], [9.125, 0.674, 8.464], [2.005, 0.169, 4.562], [4.303, 0.234, 6.087], [1.419, 4.067, 0.452], [1.031, 6.622, 1.806], [7.664, 0.404, 6.436], [2.17, 9.567, 0.156], [8.122, 4.787, 8.184], [6.585, 7.884, 3.981], [7.421, 9.634, 8.496], [5.256, 6.679, 2.158], [5.679, 9.658, 2.297], [10.659, 10.677, 6.044], [0.478, 8.914, 2.39], [4.519, 3.803, 4.675], [9.414, 4.604, 3.872], [3.138, 5.366, 2.713], [7.769, 5.196, 10.714], [3.696, 5.692, 0.387], [1.582, 6.873, 7.524], [5.204, 4.215, 1.861], [3.072, 6.335, 5.171], [10.354, 5.439, 6.179], [3.036, 0.032, 2.411], [1.926, 1.405, 6.664], [6.684, 2.967, 3.894], [9.992, 2.821, 2.392], [4.261, 2.63, 7.852], [8.759, 7.378, 5.166], [10.415, 8.09, 8.581], [5.208, 5.167, 6.693], [9.818, 2.587, 10.393], [6.468, 1.146, 1.496], [3.438, 1.374, 0.318], [10.574, 5.596, 8.896], [9.843, 7.902, 0.537], [9.111, 2.233, 4.71], [2.139, 4.333, 6.43], [3.141, 8.073, 2.656], [4.267, 9.047, 4.627], [6.819, 2.897, 6.372], [4.377, 7.964, 7.512], [5.043, 1.026, 3.546], [0.83, 6.729, 4.469], [10.526, 3.051, 7.558], [6.149, 3.872, 9.31], [1.27, 1.478, 1.484], [3.328, 2.523, 2.558], [9.522, 6.98, 2.811], [1.576, 6.908, 9.942], [7.058, 5.612, 4.757], [3.674, 10.693, 8.742]], "P": [[1.395, 10.713, 5.957], [7.258, 7.111, 5.083], [4.352, 5.493, 1.785], [7.712, 0.292, 7.971], [9.953, 3.173, 3.882], [0.619, 6.914, 8.723], [6.244, 0.308, 2.726], [10.498, 7.635, 1.848], [2.764, 1.42, 1.715], [7.144, 5.056, 9.367]]}}, "run_times": ["melt and quench on the learned potential PET-MAD-S 1.6 (with VASP's single points, to correct its pressure), 6 runs (97 to 102 atoms): 4,701 to 6,848 s each on 4 vCPUs (AMD EPYC, Intel Xeon).", "r²SCAN+rVV10 relaxation in VASP, 6 runs (97 to 102 atoms): 323 to 769 s each on 16 vCPUs (AMD EPYC, Intel Xeon).", "r²SCAN response to a field in VASP, 4 runs (97 to 102 atoms): 477 to 1,477 s each on 16 vCPUs (AMD EPYC, Intel Xeon).", "r²SCAN+rVV10 force constants in VASP, 4 runs (97 to 102 atoms): 817 to 1,182 s each on 16 vCPUs (AMD EPYC, Intel Xeon).", "r²SCAN+rVV10 elastic constants in VASP, 6 runs (97 to 102 atoms): 1,351 to 2,284 s each on 16 vCPUs (AMD EPYC, Intel Xeon).", "HSE06 levels in VASP, 4 runs (97 to 102 atoms): 92 to 124 s each on 16 vCPUs (AMD EPYC, Intel Xeon).", "r²SCAN optical spectrum in VASP, 4 runs (97 to 102 atoms): 557 to 650 s each on 16 vCPUs (AMD EPYC)."]}